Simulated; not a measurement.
{"formula": "LaAuO2", "space_group": "Immm", "property": "relaxed structure and formation energy", "method": {"name": "r²SCAN", "program": "dft", "known_error": "On oxides and halides in our tests, it missed measured formation enthalpies by 0.07 eV per atom and volumes by 1% on average. Its competing phases and elements may have used any of our builds. Put on one zero, their energies agreed within 0.13 meV per atom in nine of ten, but about one magnetic run in fifty ended in another state."}, "notes": ["A learned potential took the relaxation's first steps, and DFT finished it. No distortion of lower symmetry was looked for, except any that an order of spins or orbitals brings, so the crystal may be unstable against one.", "The values with spin–orbit coupling rest on a further run, with no atom moved. All the others leave it out.", "The hull is built from a list of measured and predicted phases of these elements, in the same method. Most of those were relaxed by a learned potential and then loosely by DFT, which in a few left the potential's cell as it was.", "In our tests the cohesive energies of 22 transition metals missed by 0.4 eV per atom on average, and a compound carries its elements' errors in proportion.", "The formation energy is relative to double hcp La, fcc Au and O₂ molecules.", "In our tests on compounds of Rh, Ir, Pd, Pt or Au with oxygen or a halogen, the gap in r²SCAN was typically 30 to 50% narrower than HSE06's, which may itself be too wide.", "With spin–orbit coupling a gap in r²SCAN is usually too narrow, so it needn't be nearer the real one than the gap without."], "values": {"formation_energy_eV_per_atom": -2.355, "energy_above_hull_meV_per_atom": 76, "cohesive_energy_eV_per_atom": 5.61, "band_gap_eV": 1.55, "gap_is_direct": false, "least_direct_gap_eV": 1.58, "density_g_per_cm3": 8.16, "volume_Å3_per_atom": 18.72, "magnetic_order": "none", "formation_energy_with_spin_orbit_eV_per_atom": -2.352, "band_gap_with_spin_orbit_eV": 1.36, "least_direct_gap_with_spin_orbit_eV": 1.4, "dimensions_of_bonding": 3, "is_polar": false, "nearest_neighbours_Å": {"Au–O": 2.01, "La–O": 2.37}, "neighbours": {"La": "6 O (2 at 2.37 and 4 at 2.49 Å) and 4 Au at 3.50 Å [distorted LaO₆ trigonal prism]", "Au": "2 O at 2.01 Å (175° apart), 2 Au at 3.11 and 3.19 Å and 4 La at 3.50 Å", "O": "1 Au at 2.01 Å and 3 La (1 at 2.37 and 2 at 2.49 Å)"}, "shortest_distances_of_other_pairs_Å": {"La–La": 3.84}, "lowest_mixture_of_other_formulas": [{"formula": "La3AuO6", "space_group": "P2/m", "share_of_atoms": 0.833, "formation_energy_eV_per_atom": -2.917, "structure_is_by_analogy": true}, {"formula": "Au", "share_of_atoms": 0.167}], "energy_above_that_mixture_meV_per_atom": 76}, "structure": {"cell": {"a": 3.843, "b": 6.301, "c": 12.372}, "sites": [["La", "4i", 0, 0, 0.3016], ["Au", "4g", 0, 0.247, 0], ["O", "8l", 0, 0.2596, 0.1627]], "relaxed_in": "r²SCAN", "before_relaxation": {"source": "a calculated one from the Alexandria database", "space_group": "Immm", "cell": {"a": 3.859, "b": 6.359, "c": 12.484}, "sites": [["La", "4i", 0, 0, 0.2995], ["Au", "4g", 0, 0.2488, 0], ["O", "8l", 0, 0.2619, 0.1636]]}}, "notes_on_the_results": {"notes": ["Through its 6 O, La shares edges with 6 La. That count leaves out Au.", "Another structure of this formula, one from the Materials Project in space group P6_3/mmc, lies 14 meV per atom below the crystal. That structure has a formation energy of −2.368 eV per atom and 19.4 Å³ per atom, and is listed with 8 atoms in its primitive cell. On its own mesh of k-points, that structure's gap is 2.9 eV in r²SCAN.", "No moments survive from a start with parallel spins.", "The band gap is indirect, from the zone-boundary point k = (0.5, 0, 0.5) to a point near k = (0.51, 0, 0). At their nearest, the two edges' k-points lie 0.25 Å⁻¹ apart. The least direct gap lies at the zone-boundary point k = (0.5, 0, 0.5). Here k is in the reciprocal axes of the conventional cell."]}, "run_times": {"relaxation_and_ground_state": ["The learned potential PET-MAD, first guess at the structure, which DFT may not use (8 atoms): 9 s on 4 vCPUs (AMD EPYC).", "r²SCAN single point, 3 runs (8 atoms): from 5 s (48 k-points) to 10 s (240 k-points) on 4 vCPUs (AMD EPYC), summing to 23 s.", "r²SCAN relaxation (8 atoms, 72 k-points, 6 steps): 10 s on 4 vCPUs (AMD EPYC).", "r²SCAN single point with band energies, 3 runs (8 atoms, 72 k-points): from 7 s (bands at 34 k-points) to 11 s (bands at 98 k-points) on 4 vCPUs (AMD EPYC), summing to 26 s.", "r²SCAN+SOC single point with band energies (8 atoms, 48 k-points, bands at 13 k-points): 14 s on 4 vCPUs (AMD EPYC).", "r²SCAN+SOC single point with band energies (8 atoms, 48 k-points, with a search for the band edges over many further k-points): 9 s on 16 vCPUs (AMD EPYC).", "Together these used 7.9 vCPU-minutes."]}}